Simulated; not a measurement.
{"formula": "MnCoGa2", "space_group": "I4/mmm", "property": "electric field gradients and quadrupole couplings", "method": {"name": "r²SCAN", "program": "dft", "known_error": "In our tests on 74 crystals, none a known magnet or with a U, 83 quadrupole couplings lay typically 10% from the measured ones, but small ones can be far off, and in four salts with nearly degenerate d orbitals Fe's Mössbauer splittings were mostly 1.6 to 3 times too large."}, "notes": ["The gradients are for atoms at rest. Vzz is the tensor's principal value of largest size. A coupling is the size of eQVzz/h, for the isotope's tabulated quadrupole moment Q (Stone, IAEA, INDC(NDS)-0833, 2021).", "The gradients are those of the magnetic state, whose order, uneven filling of the orbitals or slight distortion can give a site a gradient or an asymmetry that the structure's symmetry forbids. Where it makes a site's atoms differ, the largest is given. An NQR line leaves out the hyperfine field of that order, which would split it.", "The remaining notes are on the crystal's structure and ground state.", "r²SCAN can give a metal moments that are too large, or that the real one lacks, and can choose the wrong order."], "caution": "Some of these results are doubtful; see the notes after them.", "structure": {"cell": {"a": 3.804, "c": 7.232}, "sites": [["Mn", "2a", 0, 0, 0], ["Co", "2b", 0, 0, 0.5], ["Ga", "4d", 0, 0.5, 0.25]], "relaxed_in": "r²SCAN", "starting_structure": "a calculated one from the Open Quantum Materials Database"}, "values": {"sites": {"Mn": {"Vzz_1e21_V_per_m2": 5.15, "asymmetry": 0.0, "isotope": "55Mn", "quadrupole_coupling_size_MHz": 41.1, "highest_NQR_line_MHz": 12.3}, "Co": {"Vzz_1e21_V_per_m2": 7.69, "asymmetry": 0.0, "isotope": "59Co", "quadrupole_coupling_size_MHz": 78.1, "highest_NQR_line_MHz": 16.7}, "Ga": {"Vzz_1e21_V_per_m2": -3.44, "asymmetry": 0.0, "Vzz_axis": "along c", "isotope": "69Ga", "quadrupole_coupling_size_MHz": 14.2, "highest_NQR_line_MHz": 7.1}}}, "ground_state": {"method": "r²SCAN", "program": "dft", "energy_above_hull_meV_per_atom": null, "magnetic_order": "antiferromagnetic"}, "notes_on_the_results": {"notes": ["By Löwdin's projections, Ga's p orbital along the axis of Vzz holds 0.97 electrons, and the two across it 0.81 each on average. These counts move charge from anions to cations, so they compare only between sites with like neighbours, and to about 0.03 electron. In our tests an imbalance of under 0.2 electron followed the gradient poorly.", "At Mn and Co, a coarser mesh of k-points may change the gradient by up to a quarter, or by 0.04 × 10²¹ V/m² where it is small.", "The remaining notes are on the crystal's structure and ground state.", "The starting structure has space group Fm-3m with 4 atoms in the primitive cell.", "Against the structure on which the magnetic orders were first compared, the change to the lowest one's structure strains the crystal by up to 20.1%.", "The search for the ground state also went on from the structure and moments of another calculation of this crystal, which had ended lower than its usual starts, and whose times aren't counted here. That calculation began from its own structure, in space group I4/mmm, which may have been a measured one."]}, "run_times": {"this_property": ["r²SCAN single point with electric field gradients, 2 runs (8 atoms, spin-polarised): 73 s (1,728 k-points) and 2.2 min (3,600 k-points) on 4 vCPUs (Intel Xeon).", "r²SCAN single point (8 atoms, 810 k-points, spin-polarised): 60 s on 4 vCPUs (Intel Xeon).", "Together these used 18 vCPU-minutes."]}}